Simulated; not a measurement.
{"formula": "ZnSn0.375Ge0.625As2", "space_group": "I-42d", "property": "random alloy", "of": {"alloy": "ZnSn1-xGexAs2", "x": 0.625}, "method": {"name": "r²SCAN+rVV10 on a special quasirandom cell of 96 atoms, at 0 K and without the entropy of mixing; the gap is HSE06's without spin–orbit coupling, self-consistent on one k-point, plus what a dense mesh adds in the end members, and with degenerate band edges averaged", "program": "The DFT code, and icet 4.0 for the arrangement", "known_error": "In our tests on 14 alloys of tetrahedral semiconductors, the gap (with spin–orbit coupling, where that was calculated) was on average 0.2 eV narrower than the measured one (mostly at low temperature); outside the nitrides the bowing was on average 0.1 eV off, and usually too small; and six alloys' interaction parameters lay on average 0.03 eV from those fitted to phase diagrams, usually above."}, "notes": ["The gap with spin–orbit coupling is HSE06's, less the 0.08 eV that the coupling takes from the end members' gaps in r²SCAN+rVV10, in proportion.", "The distances are means over each shared site's 4 nearest atoms.", "The formation energy is relative to hcp Zn, diamond Ge, grey Sn and grey As.", "Coordinates of k are in the reciprocal axes of the conventional cell."], "structure": {"cell": {"a": 5.719, "c": 11.379}, "sites": [["Zn", "4a", 0, 0, 0], [{"Sn": 0.375, "Ge": 0.625}, "4b", 0, 0, 0.5], ["As", "8d", 0.2413, 0.25, 0.125]], "relaxed_in": "r²SCAN+rVV10", "starting_structure": "one between the relaxed ZnSnAs2 and ZnGeAs2, both begun in the structure of ZnSnAs2, which is a measured one from the Crystallography Open Database"}, "values": {"band_gap_eV": 0.93, "band_gap_with_spin_orbit_eV": 0.85, "gap_type": "direct", "valence_top_at": "Γ", "conduction_bottom_at": "Γ", "gaps_to_the_conduction_edge_at_other_points_eV": {"zone-boundary point k = (0.5, 0.5, 0)": 1.29}, "bowing_at_this_x_eV": 0.24, "end_members_gaps_in_this_structure_eV": {"ZnSnAs2": 0.76, "ZnGeAs2": 1.12}, "mixing_energy_meV_per_atom": 6.7, "interaction_parameter_eV_per_shared_site": 0.114, "formation_energy_eV_per_atom": -0.221, "density_g_per_cm3": 5.45, "volume_Å3_per_atom": 23.26, "volume_above_vegards_law_percent": 0.1, "mean_nearest_neighbour_distances_Å": {"Sn–As": 2.6, "Ge–As": 2.45}}, "ground_state": {"method": "r²SCAN+rVV10", "program": "dft", "energy_above_hull_meV_per_atom": 7}, "notes_on_the_results": {"notes": ["The structure is the supercell's average, in ZnSnAs2's symmetry, and the atoms lie up to 0.17 Å from its sites. A learned potential took the relaxation's first steps, and DFT finished it."]}, "run_times": {"this_property": ["r²SCAN+rVV10 single point, 6 runs (8 atoms): from 6 s (75 k-points) to 12 s (75 k-points, spin-polarised) on 4 vCPUs (AMD EPYC), summing to 54 s.", "r²SCAN+rVV10 relaxation (8 atoms, 5×5×5 k-mesh, 5 steps): 11 s on 4 vCPUs (AMD EPYC).", "r²SCAN+rVV10 single point with band energies, 2 runs (8 atoms, 147 k-points): 7 s (bands at 3 k-points) and 15 s (bands at 70 k-points) on 4 vCPUs (AMD EPYC).", "r²SCAN+rVV10+SOC single point with band energies, 2 runs (8 atoms, 75 k-points): 11 s (bands at 8 k-points) and 13 s (with a search for the band edges over many further k-points) on 16 vCPUs (AMD EPYC).", "The learned potential PET-MAD, first guess at the structure, which DFT may not use (8 atoms): 8 s on 4 vCPUs (AMD EPYC).", "r²SCAN+rVV10 single point, 5 runs (8 atoms): from 12 s (75 k-points, spin-polarised) to 14 s (96 k-points) on 4 vCPUs (AMD EPYC), summing to 64 s.", "r²SCAN+rVV10 relaxation (8 atoms, 5×5×5 k-mesh, 5 steps): 15 s on 4 vCPUs (AMD EPYC).", "r²SCAN+rVV10 relaxation (96 atoms, 2×2×2 k-mesh, 5 steps): 2.4 min on 16 vCPUs (AMD EPYC).", "r²SCAN+rVV10 single point with band energies, 4 runs (8 atoms): from 8 s (12 k-points, bands at 4 k-points) to 12 s (147 k-points, bands at 70 k-points) on 4 vCPUs (AMD EPYC), summing to 38 s.", "r²SCAN+rVV10 single point with band energies (96 atoms, 1 k-point, bands at 3 k-points): 35 s on 16 vCPUs (AMD EPYC).", "The learned potential PET-MAD, relaxations of the shaken end members, with the choice of their supercell (96 atoms): 27 s on 4 vCPUs (Intel Xeon).", "HSE06 single point with band energies, 4 runs (8 atoms, bands at 4 k-points): from 18 s (12 k-points) to 25 s (75 k-points) on 16 vCPUs (AMD EPYC), summing to 87 s.", "icet and the learned potential PET-MAD, search for a special quasirandom structure, and its relaxation to start DFT from (96 atoms): 74 s on 4 vCPUs (AMD EPYC).", "r²SCAN+rVV10+SOC single point with band energies, 2 runs (8 atoms, 12 k-points, bands at 4 k-points): 19 to 20 s each on 4 vCPUs (AMD EPYC).", "HSE06 single point with unfolded bands (96 atoms, 1 k-point, bands at 2 k-points): 36 min on 32 vCPUs (AMD EPYC).", "Together these used 21 vCPU-hours.", "Of these, the runs added for a random alloy's supercell (methods run: r²SCAN+rVV10, a learned potential, HSE06, r²SCAN+rVV10+SOC) used 21 vCPU-hours.", "A calculation may also rest on runs that weren't added for it.", "Its runs, timed or not, include those on its pure end members."]}}